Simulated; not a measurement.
{"formula": "C10H10Cl6CoN2", "space_group": "P-1", "property": "refractive index and optical absorption", "method": {"name": "r²SCAN+rVV10 by independent particles, moved to HSE06's gap, without excitons, local fields, phonons or spin–orbit coupling", "program": "dft", "known_error": "We have no test on magnets, and in our tests on 54 other crystals with direct gaps over 1.2 eV, it missed the refractive index measured below the gap by 3% on average."}, "notes": ["The onsets share the error of HSE06's gap. In our tests on 44 magnetic insulators of 3d metals, HSE06 missed the measured gap, mostly an edge of absorption, by 0.7 eV on average, and was usually too wide.", "The remaining notes are on the crystal's structure and ground state.", "Without a U, the gap in r²SCAN+rVV10 of a compound with moments on an open d shell can be several times too narrow.", "r²SCAN+rVV10 can choose the wrong magnetic order, or give one to a crystal that really has none."], "caution": "Some of these results are doubtful; see the notes after them.", "values": {"refractive_index_at_long_wavelengths": 1.72, "electronic_permittivity": 2.96, "refractive_index_at_589_nm": 1.75, "refractive_index_at_589_nm_by_polarisation": {"at 40° from c": 1.68, "at 53° from c": 1.72, "at 26° from a": 1.85}, "birefringence_at_long_wavelengths": 0.165, "birefringence_at_589_nm": 0.176, "abbe_number": 31, "onset_of_direct_absorption_at_1_per_μm_eV": 3.49, "onset_above_band_gap_eV": 0.06, "onset_of_direct_absorption_at_10_per_μm_eV": 5.39, "direct_absorption_at_589_nm_per_μm": 0, "efficiency_of_an_ideal_solar_cell_0.5_μm_thick_by_direct_absorption_percent": 0.8}, "structure": {"cell": {"a": 6.677, "b": 8.076, "c": 14.606, "alpha": 91.11, "beta": 93.08, "gamma": 99.84}, "sites": [["N", "2i", 0.094, 0.1144, 0.392], ["N", "2i", 0.2441, 0.524, 0.861], ["H", "2i", 0.0462, 0.5436, 0.0926], ["H", "2i", 0.1275, 0.6222, 0.4336], ["H", "2i", 0.1441, 0.8641, 0.7008], ["H", "2i", 0.1511, 0.0392, 0.346], ["H", "2i", 0.1926, 0.2651, 0.606], ["H", "2i", 0.214, 0.9838, 0.908], ["H", "2i", 0.252, 0.3998, 0.8488], ["H", "2i", 0.3306, 0.0952, 0.4858], ["H", "2i", 0.4699, 0.4043, 0.1869], ["H", "2i", 0.5189, 0.9047, 0.8406], ["Co", "2i", 0.2863, 0.7434, 0.2406], ["C", "2i", 0.0621, 0.6955, 0.4836], ["C", "2i", 0.0631, 0.7266, 0.9142], ["C", "2i", 0.0763, 0.8278, 0.633], ["C", "2i", 0.0746, 0.5603, 0.8957], ["C", "2i", 0.1159, 0.2428, 0.5386], ["C", "2i", 0.1556, 0.7285, 0.5709], ["C", "2i", 0.1938, 0.1481, 0.4742], ["C", "2i", 0.2228, 0.853, 0.8947], ["C", "2i", 0.393, 0.8086, 0.8569], ["C", "2i", 0.4022, 0.641, 0.8412], ["Cl", "2i", 0.0098, 0.156, 0.7803], ["Cl", "2i", 0.1515, 0.2282, 0.0383], ["Cl", "2i", 0.2208, 0.4792, 0.2922], ["Cl", "2i", 0.366, 0.644, 0.6042], ["Cl", "2i", 0.4362, 0.7367, 0.1065], ["Cl", "2i", 0.467, 0.9164, 0.3495]], "relaxed_in": "r²SCAN+rVV10", "starting_structure": "a measured one from the Crystallography Open Database"}, "ground_state": {"method": "r²SCAN+rVV10", "program": "dft", "energy_above_hull_meV_per_atom": 207, "magnetic_order": "ferromagnetic", "kind_of_order_is_decided_in_this_method": false}, "notes_on_the_results": {"notes": ["Every transition is moved up by 1.81 eV, which makes the least direct gap 3.45 eV, as in HSE06. That is also its band gap, to within 0.02 eV.", "The transition across r²SCAN+rVV10's least direct gap, at Γ, is forbidden or nearly so: its Kane energy 2|p|²/m is under 0.01 eV. The first transition at that point whose mean Kane energy is 1 eV or more lies 2.02 eV higher.", "Some polarisation reaches 1 per μm at 3.47 eV, and at 3.84 eV all of them do, a spread of 0.37 eV. The first polarisation lies at 44° from a and the last at 43° from a, 87° apart. In between, the strongest absorption falls back to 0.34 per μm, at 3.73 eV.", "Up to 10 eV, the mean ε₂, smoothed by 0.1 eV, has peaks of 3.0 at 7.0 eV and 2.4 at 8.3 eV.", "The shift exceeds the gap that it corrects, so the strength of the absorption near the edge is uncertain. Where that absorption is strong, the index is uncertain too, even at long wavelengths. In a magnet one shift for all transitions is crude, and those within an ion's own shell, which colour many such crystals, are missing.", "The remaining notes are on the crystal's structure and ground state.", "The magnetic order is undecided, since the lowest states are too close to rank with confidence."]}, "run_times": {"this_property": ["HSE06 single point with band energies (58 atoms, 12 k-points, bands at 6 k-points, spin-polarised): 87 s on 32 vCPUs (Intel Xeon).", "r²SCAN+rVV10 single point with independent-particle optics (58 atoms, 60 k-points, 30-point k-mesh for the optics, 300 bands, k·p interpolation between the k-points, spin-polarised): 3.2 min on 16 vCPUs (Intel Xeon).", "r²SCAN+rVV10 single point with independent-particle optics (58 atoms, 60 k-points, 1 k-point for the optics, 91 empty bands, spin-polarised): 4.0 min on 16 vCPUs (Intel Xeon).", "Together these used 2.7 vCPU-hours."]}}